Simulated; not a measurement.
{"formula": "Ag4TeO5", "space_group": "C2/c", "property": "Bader charges", "method": {"name": "r²SCAN, with Bader's analysis of the density", "program": "our DFT code", "known_error": "In our tests on over 100 crystals, our DFT code's and VASP's mean charges of an element differed by 0.01 e in the median, and by about 0.3 e at most, in perchlorates, where our DFT code's match a calculation with all the electrons."}, "notes": ["Sites are numbered by element in the order of the structure's list, and are given only where an element's atoms differ by 0.05 e or more.", "A Bader charge is not an oxidation state: in a salt it's usually smaller, and in an alloy it also counts how the atoms share the space.", "Our own script averages the atoms' charges, and gives any maximum of the density on a bond between two like atoms of a non-metal or metalloid to those atoms.", "The values leave out spin–orbit coupling.", "The remaining notes are on the crystal's structure and ground state.", "A crystal with this formula and space group has been made, but this one began from another, predicted structure, and needn't have the same arrangement of atoms.", "r²SCAN puts Cu's and Ag's filled d levels too high, so such a compound's gap is typically 0.8 to 1.5 eV too narrow, and can close."], "caution": "The crystal's structure or ground state is in some doubt; see the notes after the results.", "structure": {"cell": {"a": 16.05, "b": 6.24, "c": 11.339, "beta": 105.28}, "sites": [["Ag", "4c", 0.25, 0.25, 0], ["Ag", "4e", 0, 0.0794, 0.25], ["Ag", "8f", 0.0624, 0.232, 0.0284], ["Ag", "8f", 0.0914, 0.3669, 0.7539], ["Ag", "8f", 0.2017, 0.1002, 0.2306], ["Te", "8f", 0.1499, 0.2761, 0.4946], ["O", "8f", 0.0581, 0.4358, 0.3926], ["O", "8f", 0.0884, 0.1491, 0.6003], ["O", "8f", 0.124, 0.0317, 0.3886], ["O", "8f", 0.1813, 0.4819, 0.1029], ["O", "8f", 0.2607, 0.1298, 0.5934]], "relaxed_in": "r²SCAN", "starting_structure": "a calculated one from the Alexandria database"}, "values": {"mean_charges_e": {"Ag": 0.64, "Te": 3.29, "O": -1.17}, "charges_of_unlike_sites_e": {"O1": -1.17, "O2": -1.16, "O3": -1.15, "O4": -1.16, "O5": -1.2}, "mean_basin_volumes_Å3": {"Ag": 17.5, "Te": 8.9, "O": 11.6}}, "ground_state": {"method": "r²SCAN", "program": "our DFT code", "energy_above_hull_meV_per_atom": 10, "magnetic_order": "none"}, "notes_on_the_results": {"notes": ["The remaining notes are on the crystal's structure and ground state.", "The crystal's relaxation moved far from the starting structure.", "The ground state's band edges weren't searched for again with spin–orbit coupling, so its gap with that may be too wide."]}, "run_times": {"this_property": ["Our DFT code, r²SCAN single point with Bader charges (40 atoms, 72 k-points): 30 s on 16 vCPUs (AMD EPYC)."]}}